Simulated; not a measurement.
{"formula": "C6H3N2SBr", "space_group": "P-1", "property": "effective masses", "method": {"name": "r²SCAN+rVV10 without spin–orbit coupling or phonons, as the bare bands' conductivity masses, averaged over each edge's carriers at 300 K", "program": "The DFT code and BoltzTraP2 26.3.1"}, "notes": ["A carrier's mass is the harmonic mean over directions.", "The distance to the next band is the least at one k-point, among the states within 0.1 eV of the edge.", "Coordinates of k are in the reciprocal axes of the conventional cell.", "The remaining notes are on the crystal's structure and ground state.", "In a crystal of molecules, the gap in r²SCAN+rVV10 was typically 35 to 45% narrower than by G₀W₀ in our tests."], "values": {"electron_mass_mₑ": 6.6, "electron_masses_by_direction_mₑ": {"at 12° from [1−1−1]": 4.6, "at 8° from [1−11]": 6.4, "at 18° from [110]": 13}, "electron_density_of_states_mass_mₑ": 7.4, "effective_density_of_conduction_states_at_300_K_per_cm3": 5e+20, "conduction_bottom_at": "zone-boundary point k = (0.5, 0.5, 0)", "distance_to_the_next_conduction_band_eV": 0.05, "hole_mass_mₑ": 4.5, "hole_masses_by_direction_mₑ": {"at 17° from [01−1]": 2.3, "at 12° from [1−1−1]": 7.0, "at 14° from [101]": 10}, "hole_density_of_states_mass_mₑ": 5.1, "effective_density_of_valence_states_at_300_K_per_cm3": 2.9e+20, "valence_top_at": "Γ", "distance_to_the_next_valence_band_eV": 0.13}, "structure": {"cell": {"a": 6.982, "b": 7.142, "c": 7.582, "alpha": 68.84, "beta": 76.25, "gamma": 69.36}, "sites": [["C", "2i", 0.1661, 0.0702, 0.2378], ["C", "2i", 0.1914, 0.2553, 0.0927], ["C", "2i", 0.2012, 0.8892, 0.1953], ["C", "2i", 0.2539, 0.2609, 0.9057], ["C", "2i", 0.2625, 0.8874, 0.0043], ["C", "2i", 0.2908, 0.0762, 0.8589], ["H", "2i", 0.1224, 0.0733, 0.3839], ["H", "2i", 0.1641, 0.3949, 0.1322], ["H", "2i", 0.2769, 0.4016, 0.7961], ["N", "2i", 0.3053, 0.7253, 0.9374], ["N", "2i", 0.3563, 0.0499, 0.6852], ["S", "2i", 0.378, 0.8088, 0.7125], ["Br", "2i", 0.1789, 0.6375, 0.3869]], "relaxed_in": "r²SCAN+rVV10", "starting_structure": "a measured one from the Crystallography Open Database"}, "ground_state": {"method": "r²SCAN+rVV10", "program": "dft", "energy_above_hull_meV_per_atom": 332, "magnetic_order": "none"}, "notes_on_the_results": {"on_the_method": {"known_error": "We have no test on crystals of molecules or on bands as narrow as its electrons' and holes', whose masses depend strongly on the functional, and whose real carriers often hop as small polarons."}}, "run_times": {"this_property": ["r²SCAN+rVV10 single point with band energies, 5 runs (26 atoms, 36 k-points): from 7 s (bands at 1 k-point) to 17 s (bands at 320 k-points) on 16 vCPUs, summing to 63 s.", "BoltzTraP2, band interpolation and Boltzmann transport (26 atoms, 4 bands, 348 irreducible k-points): 3 s on 4 vCPUs (AMD EPYC).", "Together these used 17 vCPU-minutes."]}}